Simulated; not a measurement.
{"formula": "Na2VOF4", "space_group": "C2/c", "property": "refractive index and optical absorption", "method": {"name": "r²SCAN+U by independent particles, moved to HSE06's gap, without excitons, local fields, phonons or spin–orbit coupling", "program": "dft", "known_error": "We have no test on magnets, and in our tests on 54 other crystals with direct gaps over 1.2 eV, it missed the refractive index measured below the gap by 3% on average."}, "notes": ["In a magnet one shift for all transitions is crude, and those within an ion's own shell, which colour many such crystals, are missing.", "The onsets share the error of HSE06's gap. In our tests on seven magnetic oxides of Ti or V, HSE06's gap was 0.9 to 2.2 eV wider than the measured one.", "The remaining notes are on the crystal's structure and ground state.", "In our tests on five chlorides and bromides, the gap in r²SCAN with a U was up to 1.5 eV too narrow. We have tested no fluoride, whose gap may be several eV too narrow.", "r²SCAN+U can choose the wrong magnetic order, or give one to a crystal that really has none.", "A U can give moments to a compound with one d electron that really has none, as it does the metal SrVO₃, and VO₂, whose ions really pair."], "caution": "The crystal's structure or ground state is in some doubt; see the notes after the results.", "values": {"refractive_index_at_long_wavelengths": 1.51, "electronic_permittivity": 2.29, "refractive_index_at_589_nm": 1.53, "refractive_index_at_589_nm_by_polarisation": {"at 3° from c": 1.45, "along b": 1.49, "nearly perpendicular to the bc plane": 1.64}, "birefringence_at_long_wavelengths": 0.178, "birefringence_at_589_nm": 0.191, "abbe_number": 50, "onset_of_direct_absorption_at_1_per_μm_eV": 4.41, "onset_above_band_gap_eV": 0.07, "onset_of_direct_absorption_at_10_per_μm_eV": 6.84, "direct_absorption_at_589_nm_per_μm": 0, "efficiency_of_an_ideal_solar_cell_0.5_μm_thick_by_direct_absorption_percent": 0.0}, "structure": {"cell": {"a": 12.628, "b": 10.198, "c": 6.722, "beta": 107.11}, "sites": [["Na", "8f", 0.1019, 0.1062, 0.1241], ["Na", "8f", 0.1667, 0.4039, 0.0312], ["V", "8f", 0.1347, 0.2626, 0.5818], ["O", "8f", 0.0133, 0.3263, 0.5116], ["F", "8f", 0.0932, 0.0909, 0.4611], ["F", "8f", 0.1544, 0.1877, 0.8494], ["F", "8f", 0.1885, 0.3027, 0.3437], ["F", "8f", 0.2121, 0.4151, 0.7271]], "relaxed_in": "r²SCAN+U (U = 1 eV on V)", "starting_structure": "a calculated one from the Materials Project"}, "ground_state": {"method": "r²SCAN+U", "program": "dft", "energy_above_hull_meV_per_atom": 0, "magnetic_order": "ferromagnetic", "kind_of_order_is_decided_in_this_method": false}, "notes_on_the_results": {"notes": ["Every transition is moved up by 1.84 eV, which makes the least direct gap 4.34 eV, as in HSE06. That is also its band gap.", "The transition across r²SCAN+U's least direct gap, at Γ, is forbidden or nearly so: its Kane energy 2|p|²/m is under 0.01 eV. The first transition at that point whose mean Kane energy is 1 eV or more lies 2.92 eV higher.", "Some polarisation reaches 1 per μm at 4.37 eV, and each has done so by 6.83 eV. But they don't all reach it at once until 7.06 eV.", "Up to 11 eV, the mean ε₂, smoothed, has peaks of 2.0 at 7.2 eV, 2.0 at 8.1 eV and 3.0 at 9.9 eV.", "The remaining notes are on the crystal's structure and ground state.", "The magnetic order is undecided, since the lowest states are too close to rank with confidence.", "The gap depends on the order: in r²SCAN+U and on the same k-points, another state, with opposed spins and no net moment, has a gap that is 0.08 eV wider."]}, "run_times": {"this_property": ["HSE06 single point with band energies (32 atoms, 18 k-points, bands at 4 k-points, spin-polarised): 97 s on 16 vCPUs (AMD EPYC).", "r²SCAN+U single point with independent-particle optics, 2 runs (32 atoms, 108 k-points, spin-polarised): 80 s (1 k-point for the optics, 65 empty bands) and 39 min (111 empty bands) on 16 vCPUs (AMD EPYC).", "Together these used 11 vCPU-hours."]}}